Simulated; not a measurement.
{"property": "adsorption energy", "adsorbate": "NH2", "adsorbate_name": "amino radical", "adsorbate_formula": "H2N", "surface": "bare tetragonal SrTiO₃(001), SrO-ended", "series": ["Adsorption of NHx on bare tetragonal SrTiO₃(001), SrO-ended, changing the number of H", "Adsorption of the radicals CH3, NH2, OH and F on bare tetragonal SrTiO₃(001), SrO-ended, changing the element", "Adsorption of NH2 on bare TiO₂ and SrTiO₃, changing the form and face"], "definition": "The energy of the slab with one adsorbate, less those of the relaxed clean slab and the free adsorbate, so that a negative one means binding. It has no zero-point, thermal or spin–orbit term.", "method": "Plane-wave PAW DFT, with a dipole correction and Gaussian smearing of 0.01 eV, extrapolated to none. r²SCAN+rVV10 relaxed the slabs at a cutoff of 570 eV with a shifted 2×2 mesh. rev-vdW-DF2, RPBE-D3, HSE06-D3 and ωB97M-V are self-consistent single points on those structures, at 510 eV (570 for ωB97M-V). D3 is the dftd3 library's, with zero damping for RPBE and Becke–Johnson damping for HSE06. The free adsorbate is in a box, at Γ. The DFT code's cutoffs are the middle of a smooth edge, and its single points have its search for lower electronic states. Its runs with the adsorbate are spin-polarised, with the total moment held.", "slab": "The slab was cut from the bulk crystal, with 5 planes, of which the lowest 2 are held. Its back is bare and relaxed. Its cell has 24 Sr, 56 O and 16 Ti, and one adsorbate on one side, which is 0.83 per nm².", "search": "The learned potential PET-MAD with D3 proposed poses from 80 starts and 24 further moves. DFT took a few steps in 10 trials, and went on to relax 5. The search was for the whole molecule, and didn't look for its reactions, whose products may lie much lower. Starts were put in contact, so a barrier may lie between the gas and a structure here.", "known_errors": "Against 25 measured energies of small molecules on bare MgO, TiO₂ and ZnO, r²SCAN+rVV10 passed our check. It missed them by 0.12 eV on average (20% of their mean), always binding too strongly, and changes between like cases by 0.08 eV (23%). The other methods' errors in the energies were 9% in rev-vdW-DF2, 17% in RPBE-D3, 24% in HSE06-D3 and 19% in ωB97M-V. None of those adsorbates was a radical or a reactive fragment, so this case counts as unchecked. In 76 adsorptions of molecules on silicon and, less often, its oxide and nitride, mostly weak ones, the mean differences from our values corrected to CCSD(T) were 8% (0.05 eV) for r²SCAN+rVV10, 10% for rev-vdW-DF2, 12% for ωB97M-V, 15% for RPBE-D3 and 17% for HSE06-D3. In 70 random cases, two searches that were at least as thorough as this one differed by over 0.05 eV in five (by up to 1.2 eV, or about 50%), and in a sixth only one of them found a minimum with the molecule whole. So a lower structure is missed in a few per cent or more. In 25 cases, 1.3 to 2 times the area moved the energy by 0.02 eV on average (1%), and 0.19 at most. In 27 cases on nine crystalline faces, a slab half as thick again moved it by 0.01 eV on average (1%) and 0.08 at most, but on rutile TiO₂(110) the thickness moved it by up to 0.3 eV (12%).", "notes": ["This slab is the plain cut of the crystal's low-temperature form, and leaves out any reconstruction of the real face."], "adsorption_energy_eV": {"r²SCAN+rVV10": -0.71, "rev-vdW-DF2": -0.83, "RPBE-D3": -0.8, "HSE06-D3": -0.62, "ωB97M-V": -0.5}, "agreement": "The 5 functionals agree on the sign. They span 0.33 eV, or 46% of r²SCAN+rVV10's value.", "in_r²SCAN+rVV10": {"geometry": {"about": "A bond here is a distance within 0.4 Å of the sum of two covalent radii, or 0.3 Å with H.", "binding": "Its N is bonded to 1 Sr of the surface.", "bonds_to_the_surface": {"adsorbate N (which had bonds to 2 H) to surface Sr (which had bonds to 8 O)": {"ang": [2.61], "bond_index_ICOBI": [0.14]}}, "height_of_its_lowest_N_over_the_outermost_O_and_Sr_ang": 2.11, "its_most_changed_bonds_free_and_adsorbed_ang": {"N–H": [[1.026, 1.018], [1.026, 1.023]]}, "angles_free_and_adsorbed_deg": {"at its bonded N": [[102.8], [105.0]]}, "largest_move_in_the_slab_but_for_H_ang": {"O": 0.15}, "shortest_distance_to_its_periodic_images_ang": 9.57}, "parts_of_the_energy_eV": {"straining_the_slab": 0.12, "straining_the_adsorbate": 0.01, "joining_the_two_in_those_shapes": -0.84}, "rVV10's_term_within_the_whole_eV": -0.1, "bader_charges_e": {"net_on_the_adsorbate's_atoms": -0.25, "at_its_closest_bonds_before_and_after": {"adsorbate N (which had bonds to 2 H)": [-0.67, -0.91], "surface Sr (which had bonds to 8 O)": [1.61, 1.62]}}, "dipole_of_the_free_adsorbate_debye": 1.77, "shift_of_the_vacuum_level_on_adsorption_eV": 0.19, "moments_muB": {"free_adsorbate": 1.0, "clean_slab": 0.0, "slab_with_the_adsorbate": 1.0, "of_which_on_the_adsorbate_by_hirshfeld": 0.68, "largest_on_an_atom_of_the_slab": {"O": 0.26}}, "vibrations": {"about": "Harmonic and unscaled. The slab is fixed but for atoms bonded to the adsorbate (unless 6.5 or more times as heavy as their partner), so some modes are partly the slab's. The zero-point change is with all of it fixed. The adsorbed list has only modes with over 12% of their kinetic energy on the adsorbate. Modes against the surface are rough, and those under 100 cm⁻¹ aren't listed.", "free_per_cm": [3455, 3361, 1531], "adsorbed_per_cm": [3524, 3401, 1517, 511, 328, 256, 226, 145, 129, 103], "change_of_zero_point_energy_on_adsorption_eV": 0.1}, "other_relaxed_structures": [{"binding": "Its N is bonded to 1 O and 1 Sr of the surface. Within the slab 1 Ti–O bond opened.", "closest_bonds": ["adsorbate N (which had bonds to 2 H) to surface O (which had bonds to 4 Sr and 1 Ti), 1.45 Å", "adsorbate N (which had bonds to 2 H) to surface Sr (which had bonds to 8 O), 2.75 Å"], "energy_from_the_same_zero_eV": 0.21}], "structure": {"about": "In Å, from the slab's nearest atom, with z along the outward normal.", "cell_ang": [[11.005, 0.0, 0.0], [0.0, 11.005, 0.0], [0.0, 0.0, 25.0]], "adsorbate": ["N -1.52 -0.52 1.98", "H -1.39 -1.49 2.28", "H -0.69 -0.03 2.29"], "nearest_atoms_of_the_slab": ["O 0.00 0.00 0.00", "Sr -2.93 0.00 -0.16", "Sr -0.13 -2.75 -0.23", "O -2.94 -2.85 -0.05", "Sr -0.14 2.73 -0.24", "O -1.46 -1.44 -1.93", "O -2.92 2.76 -0.05", "Sr 2.61 -0.02 -0.23", "Ti -0.15 -0.02 -2.01", "O -1.57 1.30 -1.95"]}}, "orbital_levels_from_the_vacuum_eV": {"about": "A thin slab's edges differ from a thick crystal's, and may be those of either face. An empty level within 1.2 eV of the vacuum is left out.", "r²SCAN+rVV10": {"clean_slab_over_the_whole_zone": {"highest_filled": -4.12, "lowest_empty": -1.72}, "free_adsorbate": {"highest_filled": -7.51, "lowest_empty": -3.56}, "clean_slab_on_the_mesh": {"highest_filled": -4.13, "lowest_empty": -1.39}, "with_the_adsorbate_on_the_mesh": {"highest_filled": -4.3, "lowest_empty": -3.0, "shares_of_those_on_the_adsorbate": [0.0, 0.67]}}, "HSE06": {"clean_slab_over_the_whole_zone": {"highest_filled": -4.76, "lowest_empty": -1.23}, "free_adsorbate": {"highest_filled": -8.4, "lowest_empty": -3.23}, "with_the_adsorbate_on_the_mesh": {"highest_filled": -4.89, "lowest_empty": -2.63, "shares_of_those_on_the_adsorbate": [0.0, 0.69]}}}, "runs_below": "They are those on the slab with its adsorbate, and any that ran out of memory. The references' had like inputs, and are left out with their warnings. The first steps were stopped after six on purpose, which the DFT code can call a failure.", "run_times": ["search for poses with the learned potential PET-MAD-S 1.6.0 and D3 (99 atoms): 488 s on 16 vCPUs (Intel Xeon).", "r²SCAN+rVV10 first steps from several poses in the DFT code, 3 runs (99 atoms): 874 to 1,676 s each on 8 vCPUs (AMD EPYC, Intel Xeon).", "r²SCAN+rVV10 relaxation, 5 runs (99 atoms): 307 to 1,032 s each on 8 vCPUs (AMD EPYC, Intel Xeon).", "run in the DFT code that needed more memory: 386 s on 8 vCPUs (AMD EPYC).", "r²SCAN+rVV10 forces at displaced structures, for vibrations, in the DFT code (99 atoms): 874 s on 16 vCPUs (AMD EPYC).", "r²SCAN+rVV10 single point, 2 runs (99 atoms): 261 to 311 s each on 16 vCPUs (AMD EPYC).", "rev-vdW-DF2 and RPBE single points (99 atoms): 518 s on 16 vCPUs (AMD EPYC).", "HSE06 single point (99 atoms): 1,892 s on 16 vCPUs (Intel Xeon).", "run in the DFT code that needed more memory: 1,970 s on 16 vCPUs (AMD EPYC).", "ωB97M-V single point (99 atoms): 9,755 s on 32 vCPUs (Intel Xeon)."]}